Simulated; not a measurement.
{"formula": "C12H14Cl2N2O2", "space_group": "C2/c", "property": "refractive index and optical absorption", "method": {"name": "r²SCAN+rVV10 by independent particles, moved to HSE06's gap, without excitons, local fields, phonons or spin–orbit coupling", "program": "dft", "known_error": "In our tests on three crystals of molecules or rare-gas atoms the refractive index was 6 to 9% too high, partly because their relaxed cells are denser than the measured ones."}, "notes": ["Local fields, which are strong in a molecule or a molecular ion, would lower the index most along its bonds, and can halve the birefringence, though they hardly changed a carbonate's.", "The onsets rest on HSE06's gap, which is too narrow in such crystals, and leave out excitons, which lower a real edge and so take back much of that error, or reverse it. In our two tests, that gap lay 0.3 and 0.4 eV above the measured edge of absorption.", "Coordinates of k are in the reciprocal axes of the conventional cell.", "The remaining notes are on the crystal's structure and ground state.", "In a crystal of molecules, the gap in r²SCAN+rVV10 was typically 35 to 45% narrower than by G₀W₀ in our tests."], "structure": {"cell": {"a": 20.245, "b": 7.052, "c": 9.313, "beta": 108.7}, "sites": [["C", "4e", 0, 0.11, 0.25], ["C", "4e", 0, 0.7179, 0.25], ["C", "8f", 0.0484, 0.1844, 0.8662], ["C", "8f", 0.0483, 0.0132, 0.3682], ["C", "8f", 0.0992, 0.1193, 0.4968], ["C", "8f", 0.2103, 0.4765, 0.8774], ["C", "8f", 0.2207, 0.0391, 0.6382], ["H", "4e", 0, 0.2638, 0.25], ["H", "4e", 0, 0.5645, 0.25], ["H", "8f", 0.0866, 0.2614, 0.956], ["H", "8f", 0.0927, 0.0812, 0.6052], ["H", "8f", 0.0904, 0.2721, 0.4817], ["H", "8f", 0.1819, 0.0563, 0.4086], ["H", "8f", 0.2053, 0.3233, 0.8604], ["H", "8f", 0.2048, 0.4849, 0.4861], ["O", "8f", 0.2123, 0.0506, 0.7635], ["N", "8f", 0.1708, 0.0746, 0.5071], ["Cl", "8f", 0.1397, 0.4192, 0.2303]], "relaxed_in": "r²SCAN+rVV10", "starting_structure": "a measured one from the Crystallography Open Database"}, "values": {"refractive_index_at_long_wavelengths": 1.71, "electronic_permittivity": 2.92, "refractive_index_at_589_nm": 1.74, "refractive_index_at_589_nm_by_polarisation": {"at 29° from a": 1.61, "along b": 1.7, "at 47° from c": 1.9}, "birefringence_at_long_wavelengths": 0.261, "birefringence_at_589_nm": 0.292, "abbe_number": 32, "onset_of_direct_absorption_at_1_per_μm_eV": 5.19, "onset_above_band_gap_eV": 0.14, "onset_of_direct_absorption_at_10_per_μm_eV": 5.22, "direct_absorption_at_589_nm_per_μm": 0, "efficiency_of_an_ideal_solar_cell_0.5_μm_thick_by_direct_absorption_percent": 0.0}, "ground_state": {"method": "r²SCAN+rVV10", "program": "dft", "energy_above_hull_meV_per_atom": 236, "magnetic_order": "none"}, "notes_on_the_results": {"notes": ["Every transition is moved up by 0.86 eV, which makes the least direct gap 5.19 eV, as in HSE06. The band gap in HSE06 is 5.05 eV, and without phonons nothing is absorbed between the two.", "The transition across r²SCAN+rVV10's least direct gap, at a point near k = (0.43, 0.03, −0.33), is weak: its Kane energy 2|p|²/m is 0.11 eV, as a mean over polarisations. The first transition at that point whose mean Kane energy is 1 eV or more lies 0.53 eV higher. But absorption is strong just above that gap, so the transition across the least direct gap doesn't describe the edge.", "Some polarisation reaches 1 per μm at 5.19 eV, and at 5.60 eV all of them do, a spread of 0.42 eV. The first polarisation lies at 37° from c and the last at 28° from a, 80° apart.", "Up to 12 eV, the mean ε₂, smoothed by 0.1 eV, has peaks of 3.3 at 5.8 eV, 3.2 at 6.2 eV and 2.7 at 10.4 eV.", "The remaining notes are on the crystal's structure and ground state.", "Its volume ends 8% smaller than in the measured structure from which it began. The calculation leaves out thermal and zero-point expansion."]}, "run_times": {"this_property": ["HSE06 single point with band energies (64 atoms, 9 k-points, bands at 8 k-points): 23 s on 16 vCPUs (AMD EPYC).", "r²SCAN+rVV10 single point with independent-particle optics (64 atoms, 36 k-points, 251 bands, k·p interpolation between the k-points): 61 s on 16 vCPUs (Intel Xeon).", "r²SCAN+rVV10 single point with independent-particle optics (64 atoms, 36 k-points, 1 k-point for the optics, 96 empty bands): 26 s on 16 vCPUs (Intel Xeon).", "Together these used 29 vCPU-minutes."]}}